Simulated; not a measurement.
{"formula": "AgTcCl4", "space_group": "P-1", "property": "a calculation that gave no result", "of": {"calculation": "a fit to the energies of spin orders", "settings": {"transition": "Néel"}}, "method": {"name": "a fit to the energies of spin orders, for the crystal as relaxed in r²SCAN+rVV10", "program": "The DFT code for the ground state"}, "notes": ["The remaining notes are on the crystal's structure and ground state.", "Without a U, the gap in r²SCAN+rVV10 of a compound with moments on an open d shell can be several times too narrow.", "r²SCAN+rVV10 can choose the wrong magnetic order, or give one to a crystal that really has none."], "caution": "The crystal's structure or ground state is in some doubt; see the notes after the results.", "structure": {"cell": {"a": 6.89, "b": 6.714, "c": 7.574, "alpha": 63.93, "beta": 62.53, "gamma": 75.75}, "sites": [["Ag", "2i", 0.1765, 0.0976, 0.1027], ["Tc", "2i", 0.47, 0.1755, 0.4741], ["Cl", "2i", 0.1154, 0.2057, 0.7307], ["Cl", "2i", 0.2057, 0.6719, 0.7998], ["Cl", "2i", 0.3148, 0.321, 0.2287], ["Cl", "2i", 0.4165, 0.7854, 0.2931]], "relaxed_in": "r²SCAN+rVV10", "starting_structure": "a calculated one from the Alexandria database"}, "ground_state": {"method": "r²SCAN+rVV10", "program": "dft", "energy_above_hull_meV_per_atom": 12, "magnetic_order": "antiferromagnetic"}, "notes_on_the_results": {"notes": ["The calculation in r²SCAN+rVV10 gave no ordering temperature. The couplings were to be fitted to the energies of collinear orders. 18 runs were made, in cells of up to 24 atoms, of which 13 are left out, for moments that changed their sizes or directions. The k-meshes have 18 to 36 points. That leaves too few to fix the couplings, so there are no values. Spins that turn over or change size with their order don't follow a Heisenberg model.", "The remaining notes are on the crystal's structure and ground state.", "The crystal's relaxation moved far from the starting structure."]}, "run_times": {"this_calculation": ["r²SCAN+rVV10 single point, 31 runs (spin-polarised): from 7 s (12 atoms, 36 k-points) to 35 s (24 atoms, 3×3×3 k-mesh) on 16 vCPUs, summing to 8.2 min."]}}